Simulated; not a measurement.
{"formula": "Ca4LaO(BO3)3", "space_group": "Cm", "property": "point defect", "of": {"defect": "La vacancy"}, "method": {"name": "r²SCAN supercell at one k-point, searched from several starting structures in PBEsol, corrected for its size, and set against HSE06's band edges", "program": "VASP 6.6.1, with our DFT code for the band edges and the permittivity, and pydefect 0.10.1 for the correction"}, "notes": ["Charges from +3 to −3 were calculated, in a supercell of 72 atoms whose images lie 9.8 Å apart. There, at one mean-value k-point, away from Γ, VASP relaxed 44 defect structures with PBEsol, and then, with r²SCAN, the best at each charge that the defect held. A relaxation stops, often at its first step in the second functional, once it is predicted to gain under 4 meV more in the first or 8 meV in the second, and that gain is counted. One that runs out of steps may have up to 50 meV left. The size correction (after Kumagai and Oba) uses a static permittivity of 8.8 to 14.7 by axis.", "Only the nearest neighbours are listed, so longer bonds may be left out.", "The remaining notes are on the crystal's structure and ground state.", "The gap in r²SCAN is typically 20 to 30% too narrow, by our tests."], "caution": "Some of these results are doubtful; see the notes after them.", "structure": {"cell": {"a": 8.147, "b": 16.047, "c": 3.628, "beta": 101.4}, "sites": [["Ca", "4b", 0, 0.1144, 0], ["Ca", "4b", 0.1287, 0.3186, 0.3381], ["La", "2a", 0.3532, 0, 0.6652], ["B", "2a", 0.7412, 0, 0.3764], ["B", "4b", 0.3128, 0.1958, 0.7578], ["O", "2a", 0.1734, 0, 0.0818], ["O", "2a", 0.5683, 0, 0.279], ["O", "4b", 0.1601, 0.1687, 0.5588], ["O", "4b", 0.322, 0.2707, 0.9453], ["O", "4b", 0.326, 0.4252, 0.4247], ["O", "4b", 0.4554, 0.1485, 0.7631]], "relaxed_in": "r²SCAN", "starting_structure": "a measured one from the Crystallography Open Database"}, "values": {"stable_charges": null, "transition_levels": null, "formation_energy_with_fermi_level_at_valence_band_top_eV": null, "formation_energy_with_fermi_level_in_mid_gap_eV": null}, "ground_state": {"method": "r²SCAN", "program": "our DFT code", "energy_above_hull_meV_per_atom": 1, "magnetic_order": "none"}, "notes_on_the_results": {"notes": ["The band edges are HSE06's, by our DFT code, 6.1 eV apart. Aligned by the mean electrostatic potential, HSE06's valence-band top lies 0.78 eV below r²SCAN's, and its conduction-band bottom 0.33 eV above r²SCAN's, whose gap is 4.95 eV with the supercell's settings. Unless it is said below, a deep level stays put while those edges move, so its depth changes by that edge's shift.", "The defect's levels aren't settled, since at a charge of 0 a run didn't finish or didn't settle, and at a charge of +3, +2 and +1 the whole cell rearranged. Started from the same rearrangement, the perfect supercell gains nothing that matters in PBEsol, so the rearrangement is the defect's own, and reaches too far for this cell.", "The study goes on without counting those runs of the defect, so none of the numbers below is settled. That leaves no calculated state at a charge of +3, +2 and 0, though one there may be stable. It may lie far lower, so any formation energy below may be far too high, and any charge beyond those that were calculated is a guess. As the Fermi level rises through the gap, the defect's charge goes from +1 to −1, then −3. (+1/−1) isn't settled: at a charge of 0, a state that holds its hole may be missing. Whatever that state's energy, the charges +1 and −1 cross 1.18 eV above the valence-band top and 4.88 eV below the conduction-band bottom, so the acceptor level is at least that deep. The charge of +1 may not be stable at all, since the state at a charge of 0 may lie lower. (−1/−3) lies 2.02 eV above the valence-band top and 4.03 eV below the conduction-band bottom. It takes more than one electron at once (negative U), and there the charge −2 lies 0.28 eV higher.", "At a charge of −3, its 6 nearest O (at first 2.30 to 2.55 Å away) move by 0.1 to 0.4 Å outwards. At a charge of −1, one O atom nearby moves 3.0 Å, into the empty site, and then has 1 O at 1.50 Å. At a charge of +1, one O atom nearby moves 2.1 Å, into the empty site, and then has 1 O at 1.32 Å, while one other O atom moves 1.3 Å away from the site.", "Formation energy, not settled: 1.82 eV with the Fermi level in mid-gap (4.51 eV at the valence-band top and −7.27 eV at the conduction-band bottom), under the conditions of growth that favour the defect most, with a chemical potential, counted from the element at 0 K, of −7.56 eV for La, in equilibrium with O₂ gas at 1000 K and 1 bar, solid Ca₃(BO₃)₂ from the Materials Project, solid La₂₆O₂₇(BO₃)₈ from the Materials Project and solid Ca₃La₃(BO₃)₅ from the Materials Project. Under the conditions that favour it least, it costs 5.56 eV more. Where the energy is below zero, the defect would form until it had moved the Fermi level. These energies put the crystal 1 meV per atom above its competing phases of other formulas, which is within the functional's error, so it is taken as level with them, which narrows the chemical potentials' range or fixes them.", "At a charge of −1 the defect can capture an electron from the conduction-band bottom, which frees 3.75 eV. Its luminescence isn't settled, since its levels aren't, so these numbers are only for information. The atoms then rearrange, by 15.6 amu^½ Å in mass-weighted distance, and give 4.37 eV to phonons, which is more than that, so it gives off no light. Of that relaxation, 0.30 eV is the correction for the cell's size, mostly for the ions' polarisation beyond it. The motion and its forces are only those within the cell. An atom moves by 1.5 Å or more, so that distance is too long if a like site lies nearer. By the forces that set off that motion, the phonons' mean energy is 13 meV, and so the Huang–Rhys factor is 330. The two states' parabolas cross 0.02 eV up, which is the classical barrier to capture without light. Any error in HSE06's gap passes into these energies. This capture is at the level (−1/−2), 2.30 eV above the valence-band top and 3.75 eV below the conduction-band bottom. That isn't among the levels above, since the state at a charge of −2 misses being stable by 0.28 eV where it comes nearest. In that state, with one unpaired electron and 79% of the atoms' spin on one O, its 6 nearest O (at first 2.30 to 2.55 Å away) move by up to 0.4 Å outwards.", "At a charge of +3, +2, +1 and 0 at least one starting structure didn't settle, or rearranged the whole cell, and is left out. At a charge of −1 or above, the vacancy's holes can bond the anions around it in many ways. So further starting structures brought those anions together, or moved one towards the empty site. The most promising new structures, if any, were also relaxed in r²SCAN, and count where it finds them clearly lower. A still lower one isn't ruled out. Much of the conduction-band bottom lies on La, whose 4f levels r²SCAN misplaces, so the defect's levels are less sure than usual.", "These further numbers aren't settled. States at a charge of +3, +2 and +1 aren't counted, since the whole cell rearranged. If they are counted, then by r²SCAN's own states, at +3, +2, +1, −1, −2 and −3, (+1/−1) lies 1.41 eV above the valence-band top, the uncounted state at a charge of +3 misses being stable by 1.12 eV and the uncounted state at a charge of +2 misses being stable by 0.26 eV. A carrier in a wide orbital is counted from its band edge there, and moves with it from r²SCAN to HSE06. The energy of so spread a hole depends on the cell. At its one k-point, the perfect crystal's highest filled level lies 0.11 eV below the valence-band top. With a calculated band mass of 2 free-electron masses, a hydrogen-like model would bind the hole at a charge of 0 by roughly 0.22 eV, though it doesn't hold for so tight an orbit."], "on_the_method": {"known_error": "This sort of defect wasn't checked systematically, but donors' levels deeper than 0.1 eV were 0.4 eV from measured ones on average, and anion vacancies' 0.6 eV; formation energies were 0.5 eV off for Schottky and Frenkel pairs, nearly all in halides, and a like calculation of neutral oxygen vacancies was 0.8 eV off."}}, "run_times": {"this_property": ["Our DFT code, r²SCAN single point (18 atoms, 48 k-points): 15 s on 4 vCPUs (AMD EPYC).", "Our DFT code, HSE06 single point (18 atoms, 24 k-points): 41 s on 16 vCPUs (AMD EPYC).", "Our DFT code, r²SCAN single point with band energies (18 atoms, 81 k-points, bands at 4 k-points): 18 s on 4 vCPUs (AMD EPYC).", "Our DFT code, r²SCAN DFPT Γ-point phonons, permittivity and Born charges with their ground state (18 atoms, 48 k-points, further k-points of its own for the field's response): 48 s on 16 vCPUs (AMD EPYC).", "pydefect, finite-size charge corrections, 51 runs: 2 to 4 s each on 4 vCPUs, summing to 2.4 min.", "Its runs, timed or not, include those on the perfect crystal, and any on an element, but not those behind its hull of competing phases."]}}